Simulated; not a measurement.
{"formula": "Na2TiCl6", "space_group": "R-3", "property": "electric field gradients and quadrupole couplings", "method": {"name": "r²SCAN+rVV10", "program": "dft", "known_error": "In our tests on 74 crystals, 83 quadrupole couplings of various elements lay typically 10% from the measured ones, and within 25% four times in five, though small ones can be far off."}, "notes": ["The gradients are for atoms at rest. Vzz is the tensor's principal value of largest size. A coupling is the size of eQVzz/h, for the isotope's tabulated quadrupole moment Q (Stone, IAEA, INDC(NDS)-0833, 2021).", "The remaining notes are on the crystal's structure and ground state.", "The gap of a halide in r²SCAN+rVV10 is typically 25 to 35% too narrow, by our tests."], "structure": {"cell": {"a": 6.667, "c": 16.694}, "sites": [["Na", "6c", 0, 0, 0.3139], ["Ti", "3a", 0, 0, 0], ["Cl", "18f", -0.033, 0.27, 0.9184]], "relaxed_in": "r²SCAN+rVV10", "starting_structure": "a calculated one, made by putting other elements into a structure from the Materials Project or the Crystallography Open Database and relaxing it with the learned potential PET-OMat"}, "values": {"sites": {"Na": {"Vzz_1e21_V_per_m2": 0.29, "asymmetry": 0.0, "isotope": "23Na", "quadrupole_coupling_size_MHz": 0.734, "highest_NQR_line_MHz": 0.367}, "Ti": {"Vzz_1e21_V_per_m2": 0.079, "asymmetry": 0.0, "isotope": "49Ti", "quadrupole_coupling_size_MHz": 0.469, "highest_NQR_line_MHz": 0.101}, "Cl": {"Vzz_1e21_V_per_m2": 7.9, "asymmetry": 0.01, "Vzz_axis": "towards a neighbouring Ti", "isotope": "35Cl", "quadrupole_coupling_size_MHz": 15.6, "highest_NQR_line_MHz": 7.8}}}, "ground_state": {"method": "r²SCAN+rVV10", "program": "dft", "energy_above_hull_meV_per_atom": 15, "magnetic_order": "none"}, "notes_on_the_results": {"notes": ["Among the atoms of Cl, Vzz lies along 3 different directions.", "By Löwdin's projections, Cl's p orbital along the axis of Vzz holds 1.73 electrons, and the two across it 1.88 each on average. These counts move charge from anions to cations, so they compare only between sites with like neighbours, and to about 0.03 electron. In our tests an imbalance of under 0.2 electron followed the gradient poorly.", "The remaining notes are on the crystal's structure and ground state.", "The crystal lies 15 meV per atom above another structure of this formula, one from Alexandria in space group P2_1/c."]}, "run_times": {"this_property": ["r²SCAN+rVV10 single point with electric field gradients (9 atoms, 6×6×6 k-mesh): 18 s on 4 vCPUs (Intel Xeon).", "r²SCAN+rVV10 single point (9 atoms, 6×6×6 k-mesh): 23 s on 4 vCPUs (Intel Xeon).", "Together these used 2.7 vCPU-minutes."]}}